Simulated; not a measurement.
{"material": "amorphous Al₇₇La₂₃ oxynitride with 17% N", "family": "amorphous high-κ oxides", "design": {"base": "Al", "second": "La", "second_percent": 23, "third": null, "third_percent": 0, "fourth": null, "fourth_percent": 0, "nitrogen": 17}, "nominal_atomic_percent": {"Al": 32.32, "La": 9.65, "N": 9.86, "O": 48.16}, "method": "The learned potential PET-MAD-S 1.6 cooled 6 melts of about 100 atoms (starting temperature 3400 to 4200 K) at 74 to 91 K/ps, with its pressure corrected to DFT's, to 45% of their starting temperature, and then to 300 K in a few ps. r²SCAN+rVV10 then relaxed each glass's atoms and volume at 0 K. Springs kept the hot anions from pairing. So fast a quench leaves more disorder than a real glass has, and the composition may really crystallise or unmix. VASP then calculated the cells in r²SCAN+rVV10 at one k-point, without spin. A cell counts as relaxed if no force is over 0.15 eV/Å. A learned potential proposes how the ions follow a strain or a field, and directions in which it slides are pinned. That can leave one cell's modulus a fifth too high. The moduli are Voigt's averages, an upper bound. Neighbours are counted within 1.32 times the cation's usual distance to its three nearest anions, and their means are over the cations. The mean bond length averages each kind of bond's median. The formation energy is from the elements' crystals and molecules, whose runs had their own cutoff and k-meshes, with no correction. ε∞ and the Born charges are plain r²SCAN's. The spectrum is VASP's r²SCAN+U, with a U of 3 eV on La's 4f shell, in Dudarev's form. It is of independent electrons on a 2×2×2 mesh, with the empty bands raised by HSE06's shift from r²SCAN+U's levels. Tauc's line is fitted where α is 30,000 to 200,000 per cm, and no gap is given where it ends well below the cells' lowest transitions. The index is at 633 nm, from ε∞ in a finite field, with that spectrum's dispersion.", "check_against_measurements": {"summary": "Against measurements on dense films and bulk glasses of oxides and oxynitrides, this method's mean error, and its root-mean-square error in a change, were: density 1% low and 5% (45 cases); Young's modulus 18% low and 21% (29 cases); index 1% high and 3% (34 cases); dielectric constant κ 3% low and 37% (76 cases); Tauc gap 13% low and 23% (31 cases, and 1 with no value). Over amorphous materials of all sorts, they were 1% high and 2% for 50 bond lengths, and 1% high and 13% for 53 coordination numbers. No formation energy or thermal conductivity was compared. Those cases had no U on La, so the Tauc gap and the index with it haven't been compared with measurements.", "properties": {"density": {"bar": "met", "least_change_taken_as_resolved": "12%"}, "Young's modulus": {"bar": "missed, with an error in a change of 21% (23% among films), against a bar of 11% and 64% for predicting no change", "least_change_taken_as_resolved": "26%"}, "refractive index": {"bar": "missed, with an error in a change of 4.1% among films, against a bar of 3.5% and 19% for predicting no change", "least_change_taken_as_resolved": "7%"}, "dielectric constant κ": {"bar": "missed, with an error in a change of 37% (45% among films), against a bar of 15% and 90% for predicting no change", "least_change_taken_as_resolved": "57%"}, "Tauc gap": {"bar": "missed, with an error in a change of 23%, against a bar of 9% and 39% for predicting no change", "least_change_taken_as_resolved": "26%"}, "mean bond length": {"bar": "missed, with an error in a change of 2.7% among films, against a bar of 2% and 22% for predicting no change", "least_change_taken_as_resolved": "4%"}, "mean coordination number": {"bar": "missed, with an error in a change of 13% (15% among films), against a bar of 10% and 69% for predicting no change", "least_change_taken_as_resolved": "17%"}}}, "density_g_per_cm3": {"mean": 4.033, "standard_error": 0.021, "cells": 6}, "youngs_modulus_gpa": {"mean": 115.539, "standard_error": 4.454, "cells": 6}, "refractive_index": {"mean": 1.851, "standard_error": 0.006, "cells": 4}, "static_dielectric_constant": {"mean": 12.184, "standard_error": 0.267, "cells": 4}, "tauc_gap_ev": {"mean": 4.749, "standard_error": 0.106, "cells": 4}, "mean_coordination": {"mean": 4.769, "standard_error": 0.024, "cells": 6}, "mean_bond_length_angstrom": {"mean": 2.038, "standard_error": 0.005, "cells": 6}, "formation_energy_ev_per_atom": {"mean": -2.988, "standard_error": 0.004, "cells": 6}, "reuss_lower_bound_on_youngs_modulus_gpa": 100.891, "neighbours": {"Al": {"N": {"number": 0.984, "median_distance_angstrom": 1.86}, "O": {"number": 3.181, "median_distance_angstrom": 1.79}}, "La": {"N": {"number": 0.724, "median_distance_angstrom": 2.524}, "O": {"number": 6.052, "median_distance_angstrom": 2.511}}, "N": {"Al": {"number": 3.22, "median_distance_angstrom": 1.86}, "La": {"number": 0.712, "median_distance_angstrom": 2.524}}, "O": {"Al": {"number": 2.132, "median_distance_angstrom": 1.79}, "La": {"number": 1.219, "median_distance_angstrom": 2.511}}}, "spectrum": {"note": "Near and below the gap it includes the defect states that so fast a quench leaves.", "photon_energy_ev": [3.7, 4.2, 4.7, 5.2, 5.7, 6.2, 6.7, 7.2, 7.7], "epsilon_2": [0.0, 0.008, 0.077, 0.17, 0.35, 0.781, 1.34, 1.884, 2.555]}, "notes_on_the_results": {"remarks": ["HSE06's highest filled and lowest empty levels at Γ, which may be a defect's, lie 4.29, 4.32, 4.16, 3.98 eV apart in the cells. It puts the six levels on each side of the gap 0.96 eV further apart, on average, than r²SCAN+U does.", "Tauc's line is fitted to the cells' mean r²SCAN+U spectrum of independent electrons, raised by that much, where α is 30,000 to 200,000 cm⁻¹. α first reaches 10,000 cm⁻¹ at 4.75 eV and 100,000 cm⁻¹ at 6.15 eV.", "The cells' own indices are 1.857, 1.838, 1.846, 1.864, and those cells' mean density is 4.026 g/cm³."]}, "run_times": ["melt and quench on the learned potential PET-MAD-S 1.6 (with VASP's single points, to correct its pressure), 6 runs (98 to 100 atoms): 5,404 to 6,011 s each on 4 vCPUs (Intel Xeon).", "r²SCAN+rVV10 relaxation in VASP, 6 runs (98 to 100 atoms): 391 to 1,079 s each on 16 vCPUs (AMD EPYC, Intel Xeon).", "r²SCAN response to a field in VASP, 4 runs (100 atoms): 1,031 to 2,675 s each on 16 vCPUs (AMD EPYC, Intel Xeon).", "r²SCAN+rVV10 force constants in VASP, 4 runs (100 atoms): 653 to 1,198 s each on 16 vCPUs (AMD EPYC).", "r²SCAN+rVV10 elastic constants in VASP, 6 runs (98 to 100 atoms): 725 to 2,167 s each on 16 vCPUs (AMD EPYC, Intel Xeon).", "HSE06 levels in VASP, 4 runs (100 atoms): 161 to 271 s each on 16 vCPUs (AMD EPYC, Intel Xeon).", "r²SCAN+U levels in VASP, 4 runs (100 atoms): 148 to 214 s each on 4 vCPUs (AMD EPYC, Intel Xeon).", "r²SCAN+U optical spectrum in VASP, 4 runs (100 atoms): 521 to 770 s each on 16 vCPUs (AMD EPYC, Intel Xeon)."]}